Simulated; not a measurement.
{"formula": "Bi3Ir3O11", "space_group": "Pn-3", "property": "orbital make-up of the electronic states", "method": {"name": "r²SCAN, with Löwdin's projections of the states", "program": "our DFT code", "known_error": "In our tests on 61 crystals, our DFT code and VASP agreed within 0.05 eV on a centre and 1 point on a share nine times in ten, but another choice of orbitals often changes a share by 10 to 60% of itself, and typically moves a centre by 0.1 eV, or by 0.3 for an early metal's d and 0.7 for a metal's p."}, "notes": ["Our DFT code projects the states on free atoms' orbitals, made orthogonal by Löwdin's method, and our own script averages over energy, so counts and shares are approximate.", "A shell's centre is the mean energy of the middle 80% of its filled states, over all its element's atoms, and its marks are the means around their 10% and 90% points. Its count includes its share of the bonds, so a formally empty shell has one too.", "What a shell has below the lowest energy that is counted, as in the 2s bands of N, O and F, is left out, so its count can be short.", "Energies are from the Fermi level, and states are counted down to −12 eV, or −17 for Bi 6s. A shell may have gaps between its marks, so its centre is a mean and needn't be a level. Weight in a distant band can pull a mark far out, and the centre too.", "Densities of states are of both spins, and are converged to about 5%, except beside narrow peaks and in dips. Those at the Fermi level are averaged over about 0.1 eV, so beside a steep edge they take in its tail.", "The rest of the states lies in shells that aren't named, such as most elements' outer s, or in no orbital, as between the atoms. Most metals' empty p shells aren't projected on, so their neighbours' counts and shares take in part of that weight.", "These states are calculated without spin–orbit coupling, which would split Bi 6p and Ir 5d.", "The remaining notes are on the crystal's structure and ground state.", "Without a U, r²SCAN can turn an insulating oxide or halide with moments into a metal.", "r²SCAN can give a metal moments that are too large, or that the real one lacks, and can choose the wrong order."], "structure": {"origin_choice": 2, "cell": {"a": 9.401}, "sites": [["Bi", "4b", 0, 0, 0], ["Bi", "8e", 0.3825, 0.3825, 0.3825], ["Ir", "12g", 0.0918, 0.75, 0.25], ["O", "8e", 0.1477, 0.1477, 0.1477], ["O", "12f", 0.6099, 0.25, 0.25], ["O", "24h", 0.0406, 0.084, 0.7561]], "relaxed_in": "r²SCAN", "starting_structure": "a calculated one from the Materials Project"}, "values": {"filled_shells": {"Bi 6s": {"electrons_per_atom": 1.8, "centre_eV": -9.78, "lower_mark_eV": -11.5, "upper_mark_eV": -3.0}, "Bi 6p": {"electrons_per_atom": 1.3, "centre_eV": -5.07, "lower_mark_eV": -7.4, "upper_mark_eV": -1.8}, "Ir 5d": {"electrons_per_atom": 6.7, "centre_eV": -3.54, "lower_mark_eV": -7.5, "upper_mark_eV": -0.4}, "O 2p": {"electrons_per_atom": 4.9, "centre_eV": -4.55, "lower_mark_eV": -7.5, "upper_mark_eV": -1.8}}, "states_at_the_fermi_level_per_eV_per_atom": 0.2, "mean_states_per_eV_per_atom_in_ranges_from_the_fermi_level": {"−1.5 to 0 eV": 0.53, "−0.3 to 0 eV": 0.39, "0 to 0.3 eV": 0.24, "0 to 1.5 eV": 0.16}, "shares_at_the_fermi_level_percent": {"Ir 5d": 56, "O 2p": 38, "Bi 6p": 4, "Bi 6s": 1, "the rest": 2}, "states_at_the_fermi_level_per_eV_per_atom_of_its_element": {"Bi 6s": 0.008, "Bi 6p": 0.041, "Ir 5d": 0.64, "O 2p": 0.12}}, "ground_state": {"method": "r²SCAN", "program": "our DFT code", "energy_above_hull_meV_per_atom": 0, "magnetic_order": "antiferromagnetic"}, "notes_on_the_results": {"notes": ["Within 1.5 eV of the Fermi level the density of states, per eV and atom and averaged over about 0.1 eV, is highest (0.75) at −0.35 eV. It stays above half of that from −1.28 to −0.18 eV. Within 1.5 eV of the Fermi level it is lowest (0.000) at the upper end of that range.", "The remaining notes are on the crystal's structure and ground state.", "Spin–orbit coupling takes the ground state's density of states at the Fermi level from 0.20 to 0.30 per eV per atom.", "Spin–orbit coupling takes the ground state's largest spin moment from 0.27 to 0.17 μB."]}, "run_times": {"this_property": ["Our DFT code, r²SCAN single point with density of states (68 atoms, 4×4×4 k-mesh, 7×7×7 k-mesh for the density of states, spin-polarised): 19 min on 16 vCPUs (Intel Xeon)."]}}